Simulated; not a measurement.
{"formula": "Lu5GaS9", "space_group": "P-1", "property": "band gap", "method": {"name": "HSE06, without phonons or spin–orbit coupling, but for the values that name the coupling", "program": "dft", "known_error": "In our tests on 150 semiconductors to which it gave 1 to 4 eV, HSE06 missed the measured gap by 0.3 eV on average, and was up to about 1 eV too narrow in ionic ones."}, "notes": ["Coordinates of k are in the reciprocal axes of the conventional cell."], "structure": {"cell": {"a": 7.745, "b": 10.045, "c": 10.147, "alpha": 106.29, "beta": 100.27, "gamma": 101.86}, "sites": [["Lu", "2i", 0.0358, 0.1891, 0.4565], ["Lu", "2i", 0.1375, 0.8537, 0.2227], ["Lu", "2i", 0.2486, 0.4896, 0.0101], ["Lu", "2i", 0.3097, 0.8218, 0.8782], ["Lu", "2i", 0.361, 0.1575, 0.7668], ["Ga", "2i", 0.3772, 0.5978, 0.4747], ["S", "2i", 0.0484, 0.6678, 0.9572], ["S", "2i", 0.0869, 0.9819, 0.8147], ["S", "2i", 0.1396, 0.3217, 0.7359], ["S", "2i", 0.1884, 0.6634, 0.6097], ["S", "2i", 0.2324, 0.0038, 0.4942], ["S", "2i", 0.3258, 0.3508, 0.3996], ["S", "2i", 0.3493, 0.6766, 0.2794], ["S", "2i", 0.418, 0.9923, 0.1545], ["S", "2i", 0.4801, 0.3338, 0.0393]], "relaxed_in": "r²SCAN", "starting_structure": "a measured one from the Crystallography Open Database"}, "values": {"band_gap_eV": 2.75, "gap_type": "indirect", "valence_top_at": "Γ", "conduction_bottom_at": "zone-boundary point k = (0, 0.5, −0.5)", "least_direct_gap_eV": 2.81, "least_direct_gap_at": "Γ", "band_gap_with_spin_orbit_eV": 2.73}, "ground_state": {"method": "r²SCAN", "program": "dft", "energy_above_hull_meV_per_atom": 0, "band_gap_eV": 2.16, "magnetic_order": "none"}, "notes_on_the_results": {"notes": ["The gap with spin–orbit coupling is HSE06's, less the 0.02 eV that the coupling takes from the gap in r²SCAN on this structure."]}, "run_times": {"this_property": ["HSE06 single point with band energies (30 atoms, 12 k-points, bands at 4 k-points): 46 s on 32 vCPUs (AMD EPYC).", "r²SCAN+SOC single point with band energies (30 atoms, 12 k-points, with a search for the band edges over many further k-points): 41 s on 16 vCPUs (AMD EPYC).", "Together these used 35 vCPU-minutes.", "Of these, the runs added for a study of the band edges with spin–orbit coupling (methods run: r²SCAN+SOC) used 11 vCPU-minutes.", "A calculation may also rest on runs that weren't added for it."]}}